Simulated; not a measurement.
{"formula": "CaBPO5", "space_group": "P3_121", "property": "large polarons", "method": {"name": "r²SCAN, by Fröhlich's model and Feynman's solution of it, from the band masses, the Born charges and the vibrations at Γ", "program": "dft", "known_error": "In our tests on six simple semiconductors and halides, the electrons' coupling lay within 20% of the value that follows from measurements in five (listed by Devreese, arXiv:cond-mat/0004497) and was half of it in CuCl (whose measured phonon we took from memory), and holes, edges of d or f bands and compounds of Pb, Bi or Po weren't tested."}, "notes": ["Masses are in electron masses, at the polar phonons' energy from each band edge, and α is the Fröhlich coupling. The model leaves out short-range forces, which can trap a carrier whatever its α.", "The remaining notes are on the crystal's structure and ground state.", "The gap in r²SCAN is typically 20 to 30% too narrow, by our tests."], "caution": "Some of these results are doubtful; see the notes after them.", "structure": {"cell": {"a": 6.623, "c": 6.723}, "sites": [["Ca", "3a", 0.3982, 0, "1/3"], ["B", "3a", 0.8977, 0, "1/3"], ["P", "3b", 0.4186, 0, "5/6"], ["O", "3b", 0.9521, 0, "5/6"], ["O", "6c", 0.1369, 0.6033, 0.3193], ["O", "6c", 0.158, 0.3503, 0.0402]], "relaxed_in": "r²SCAN", "starting_structure": "a calculated one from the Materials Project"}, "values": {"electron_frohlich_coupling": null, "electron_polaron_binding_meV": null, "electron_polaron_mass_m_e": null, "hole_frohlich_coupling": null, "hole_polaron_binding_meV": null, "hole_polaron_mass_m_e": null, "mean_longitudinal_polar_phonon_meV": null}, "ground_state": {"method": "r²SCAN", "program": "dft", "energy_above_hull_meV_per_atom": 0, "magnetic_order": "none"}, "notes_on_the_results": {"notes": ["A vibration at Γ is imaginary, at 117i cm⁻¹, so the crystal would distort. That vibration's kinetic energy is 94% O.", "ε∞ is 2.79. What follows is for the undistorted crystal, and leaves out any vibration that stays imaginary with the long wave's own field. By the others, 1/ε∞ − 1/ε₀, as a mean over directions, is 0.263. The longitudinal polar modes that screen most lie between 23 and 154 meV. One mean stands for them only roughly. Of all this, only ε∞ counts as a value.", "Electrons, at Γ: the conductivity mass is 0.53, and α uses ⟨√m⟩² = 0.53. Summed over the polar modes, α is 3.05, and with a mean phonon of 62 meV the length √(ħ/2mω) is 10.8 Å. The polaron is bound by 197 meV, and its mass is 1.0. None of these numbers for the electrons counts as a value, since the crystal would distort.", "Holes, at Γ: the conductivity mass is 1.3, and α uses ⟨√m⟩² = 2.2. Summed over the polar modes, α is 6.03, and with a mean phonon of 63 meV the length √(ħ/2mω) is 5.3 Å. The polaron is bound by 425 meV, and its mass is 84. With the band's anisotropy, the coupling is taken to add to the polaron's mass as α = 9.00 would in a round band. By direction and band, the masses run from about 0.56 to 7.7 or more, so one mass stands for them only roughly. The polaron's binding and mass are unsure, since so strongly coupled a carrier may well trap itself and hop, which a large polaron's model doesn't describe. None of these numbers for the holes counts as a value, since the crystal would distort."]}, "run_times": {"this_property": ["r²SCAN DFPT Γ-point phonons, permittivity and Born charges with their ground state (24 atoms, 48 k-points): 3.9 min on 16 vCPUs (AMD EPYC).", "r²SCAN single point with band energies (24 atoms, 48 k-points, bands at 56 k-points): 9 s on 16 vCPUs (AMD EPYC).", "Together these used 65 vCPU-minutes."]}}